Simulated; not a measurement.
{"formula": "LaFeAsO", "space_group": "P4/nmm", "property": "dielectric response", "method": {"name": "r²SCAN finite displacements for the vibrations and the Born charges, by forces and Berry phases, and PBEsol+U (U = 3.5 eV on Fe) perturbation theory for the electronic permittivity, at 0 K, in its magnetic order and averaged over that order's domains", "program": "dft", "known_error": "In our tests on magnetic insulators, nearly all with a U, PBEsol's electronic permittivity on its own structures was typically 17% above the measured one (17 crystals, whose mean errors ran from 5 to 40%), and in CrN, where it stood in as it does here, both permittivities were about 35% above those of one measured film."}, "notes": ["The indices and the reflectance, at normal incidence, hold well below the gap and above the vibrations, and the polarisability is by Clausius and Mossotti's relation. A single permittivity is a mean over directions, and the single index and the reflectance follow from the mean electronic permittivity. The principal indices are listed lowest first, and the birefringence is their spread.", "Tensors have x along a and y in the plane of a and b, and a Born tensor is that of the atom at its site's listed position, with a row for each direction of the field.", "The listed frequencies are harmonic, at Γ and transverse, with each degenerate set given once. Stability away from Γ wasn't calculated.", "The remaining notes are on the crystal's structure and ground state.", "In square sheets of Fe in tetrahedra, r²SCAN gives moments that are too large, and often a gap. Real crystals with such sheets are mostly metals, with smaller moments or, as in FeSe and LiFeAs, no magnetic order.", "r²SCAN can choose the wrong magnetic order, or give one to a crystal that really has none."], "caution": "Some of these results are doubtful; see the notes after them.", "values": {"static_permittivity": 30.9, "electronic_permittivity": 20.2, "ionic_permittivity": 10.7, "refractive_index": 4.49, "principal_refractive_indices": [2.841, 5.124, 5.124], "birefringence": 2.283, "reflectance_below_the_gap": 0.404, "electronic_polarisability_Å3_per_formula_unit": 15.1, "static_permittivity_tensor": [[36.8, 0, 0], [0, 36.8, 0], [0, 0, 19.2]], "electronic_permittivity_tensor": [[26.3, 0, 0], [0, 26.3, 0], [0, 0, 8.07]], "born_charges_e": [{"site": "La", "mean": 4.82, "tensor": [[4.54, 0, 0], [0, 4.54, 0], [0, 0, 5.38]]}, {"site": "Fe", "mean": 0.31, "tensor": [[0.49, 0, 0], [0, 0.49, 0], [0, 0, -0.04]]}, {"site": "As", "mean": -1.75, "tensor": [[-1.92, 0, 0], [0, -1.92, 0], [0, 0, -1.42]]}, {"site": "O", "mean": -3.38, "tensor": [[-3.1, 0, 0], [0, -3.1, 0], [0, 0, -3.92]]}], "infrared_active_frequencies_cm-1": [69, 91, 230, 250, 310, 430], "permittivity_that_each_adds": [3.28, 2.26, 0.39, 0.15, 3.37, 1.3], "other_optical_frequencies_cm-1": [106, 125, 170, 198, 205, 246, 301, 436], "highest_polar_longitudinal_frequency_cm-1": 527}, "measured": ["The measured highest infrared-active phonon that isn't an LO mode is 438 cm⁻¹, by far-infrared reflectivity, on a polycrystal (quoted by Hu et al., arXiv:0902.0435, 2009).", "A measured frequency includes anharmonicity, which a harmonic one leaves out, and a mode that the measurement doesn't see can lie higher.", "Measured: highest zone-centre phonon 438 cm⁻¹ (powder, far-infrared reflectivity)."], "structure": {"origin_choice": 2, "cell": {"a": 4.06, "c": 8.882}, "sites": [["La", "2c", 0.25, 0.25, 0.3616], ["Fe", "2a", 0.75, 0.25, 0], ["As", "2c", 0.25, 0.25, 0.8454], ["O", "2b", 0.75, 0.25, 0.5]], "relaxed_in": "r²SCAN", "starting_structure": "a measured one from the Crystallography Open Database"}, "ground_state": {"method": "r²SCAN", "program": "dft", "energy_above_hull_meV_per_atom": 0, "magnetic_order": "antiferromagnetic"}, "notes_on_the_results": {"notes": ["Perturbation theory here doesn't take r²SCAN with spin, so the electronic permittivity is PBEsol+U's, on the same structure. HSE06 gave no electronic permittivity. The electrons, or their response, did not reach self-consistency. So PBEsol stood in for HSE06, with a U of 3.5 eV on Fe. In our tests PBEsol+U's value was 8 to 34% above HSE06's in seven magnets, and 81% in one with a narrow gap, so it doesn't compare well with another crystal's in HSE06.", "Of the 10.7 that the ions add to the mean permittivity, 3.37 comes from the vibration at 310 cm⁻¹ (kinetic energy 91% O), 3.28 from that at 69 cm⁻¹ (42% La, 27% As and 27% Fe) and 2.26 from that at 91 cm⁻¹ (45% La, 33% As and 20% Fe). The polar vibrations' mean frequency, weighted by what each adds and taken over inverse squares, is 103 cm⁻¹.", "The lowest optical vibration's kinetic energy is 42% La, 27% As and 27% Fe, and the highest one's 100% O.", "With so narrow a gap the electronic permittivity can be far off.", "Whether it has a gap depends on its magnetic state, since it is a metal in at least one other that was tried.", "The structure's symmetry forbids piezoelectricity.", "For comparison, the crystal was relaxed again and calculated wholly in PBEsol, with a U of 3.5 eV on Fe. Its volume there is 1.6% smaller. That gives a mean electronic permittivity of 22.16 and a static one of 37.8, with the lowest vibration at 69 cm⁻¹. That relaxation, and any run in PBEsol with phonons or Berry phases, count in this record's times, but not in its values.", "The remaining notes are on the crystal's structure and ground state.", "In its magnetic order, a distortion strains the crystal by up to 1.1%, which is averaged out in the structure that is given."]}, "run_times": {"this_property": ["r²SCAN finite-difference Γ-point phonons with their ground state (16 atoms, 147 k-points, spin-polarised): 14 min on 16 vCPUs (AMD EPYC).", "r²SCAN single point with Berry-phase polarisation, 11 runs (16 atoms, 7×7×7 k-mesh, spin-polarised): 2.7 to 7.5 min each on 16 vCPUs (AMD EPYC), summing to 55 min.", "HSE06 single point (16 atoms, 32 k-points, spin-polarised): 40 s on 16 vCPUs (AMD EPYC).", "HSE06 DFPT permittivity and Born charges with their ground state, stopped by an error, 2 runs (16 atoms, 32 k-points, spin-polarised): 3.0 h each on 32 vCPUs (AMD EPYC).", "PBEsol+U single point, 4 runs (16 atoms, spin-polarised): from 9 s (32 k-points) to 31 s (147 k-points) on 4 vCPUs (AMD EPYC), summing to 74 s.", "PBEsol+U single point (16 atoms, 192 k-points, spin-polarised): 14 s on 16 vCPUs (AMD EPYC).", "PBEsol+U search for the lowest filling of the orbitals (16 atoms, 9 k-points, spin-polarised, light settings): 12 s on 4 vCPUs (AMD EPYC).", "PBEsol+U single point with band energies, 6 runs (16 atoms, 147 k-points, spin-polarised): from 12 s (bands at 30 k-points) to 36 s (bands at 94 k-points) on 16 vCPUs, summing to 2.3 min.", "PBEsol+U DFPT permittivity and Born charges with their ground state, 2 runs (16 atoms, spin-polarised): 18 min (147 k-points, 384-point k-mesh for the field's response in a reduced basis) and 51 min (540 k-points, 2,160-point k-mesh for the field's response in a reduced basis) on 32 vCPUs (Intel Xeon).", "PBEsol+U relaxation (16 atoms, 64 k-points, spin-polarised, 5 steps): 11 s on 16 vCPUs (AMD EPYC).", "PBEsol+U DFPT Γ-point phonons, permittivity and Born charges with their ground state (16 atoms, 147 k-points, 384-point k-mesh for the field's response in a reduced basis, spin-polarised): 34 min on 32 vCPUs (AMD EPYC).", "Together these used 265 vCPU-hours."]}}